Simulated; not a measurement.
{"formula": "Li2CaGeCl6", "space_group": "C2/c", "property": "refractive index and optical absorption", "method": {"name": "r²SCAN+rVV10 by independent particles, moved to HSE06's gap, without excitons, local fields, phonons or spin–orbit coupling", "program": "dft", "known_error": "In our tests on 54 crystals with direct gaps over 1.2 eV, it missed the refractive index measured below the gap by 3% on average, while Abbe numbers were about a quarter too high, and absorption near the edge was often only half the measured."}, "notes": ["The onsets rest on HSE06's gap, which is too narrow in such halides, and leave out excitons, which lower a real edge and so take back part of that error. In our tests on five, that gap lay from 1.5 eV under the measured edge of absorption to 0.3 above it.", "Coordinates of k are in the reciprocal axes of the conventional cell.", "The remaining notes are on the crystal's structure and ground state.", "The gap of a halide in r²SCAN+rVV10 is typically 25 to 35% too narrow, by our tests."], "values": {"refractive_index_at_long_wavelengths": 1.8, "electronic_permittivity": 3.23, "refractive_index_at_589_nm": 1.84, "refractive_index_at_589_nm_by_polarisation": {"at 8° from a": 1.82, "along b": 1.83, "nearly perpendicular to the ab plane": 1.87}, "birefringence_at_long_wavelengths": 0.046, "birefringence_at_589_nm": 0.054, "abbe_number": 27, "onset_of_direct_absorption_at_1_per_μm_eV": 5.19, "onset_above_band_gap_eV": 0.01, "onset_of_direct_absorption_at_10_per_μm_eV": 5.29, "direct_absorption_at_589_nm_per_μm": 0, "efficiency_of_an_ideal_solar_cell_0.5_μm_thick_by_direct_absorption_percent": 0.0}, "structure": {"cell": {"a": 12.099, "b": 11.809, "c": 6.889, "beta": 99.57}, "sites": [["Li", "8f", 0.1756, 0.087, 0.3203], ["Ca", "4e", 0, 0.4055, 0.25], ["Ge", "4e", 0, 0.7793, 0.25], ["Cl", "8f", 0.1208, 0.24, 0.1132], ["Cl", "8f", 0.1256, 0.4246, 0.6142], ["Cl", "8f", 0.1236, 0.0813, 0.6395]], "relaxed_in": "r²SCAN+rVV10", "starting_structure": "a calculated one from the Alexandria database"}, "ground_state": {"method": "r²SCAN+rVV10", "program": "dft", "energy_above_hull_meV_per_atom": 43, "magnetic_order": "none"}, "notes_on_the_results": {"notes": ["Every transition is moved up by 0.65 eV, which makes the least direct gap 5.19 eV, as in HSE06. That is also its band gap, to within 0.02 eV.", "The transition across r²SCAN+rVV10's least direct gap, at a point near k = (0.8, 0.03, −0.19), is weak: its Kane energy 2|p|²/m is 0.16 eV, as a mean over polarisations. The first transition at that point whose mean Kane energy is 1 eV or more lies 0.10 eV higher.", "Some polarisation reaches 1 per μm at 5.19 eV, and at 5.27 eV all of them do, a spread of 0.09 eV. The first polarisation lies at 23° from a and the last at 14° from c, 89° apart.", "Up to 12 eV, the mean ε₂, smoothed by 0.1 eV, has peaks of 6.9 at 5.5 eV, 5.1 at 7.3 eV and 3.3 at 9.9 eV."]}, "run_times": {"this_property": ["HSE06 single point with band energies (20 atoms, 12 k-points, bands at 7 k-points): 34 s on 16 vCPUs (Intel Xeon).", "r²SCAN+rVV10 single point with independent-particle optics (20 atoms, 36 k-points, 171 bands, k·p interpolation between the k-points): 26 s on 16 vCPUs (Intel Xeon).", "r²SCAN+rVV10 single point with independent-particle optics (20 atoms, 36 k-points, 1 k-point for the optics, 61 empty bands): 18 s on 16 vCPUs (Intel Xeon).", "Together these used 21 vCPU-minutes."]}}